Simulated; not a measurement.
{"formula": "CaLaON", "space_group": "P4/mmm", "property": "elastic stiffness", "method": {"name": "r²SCAN, from the stresses under strains of about 1% with the atoms relaxed, at 0 K", "program": "dft", "known_error": "In our tests of r²SCAN on semiconductors and insulators without moments, the bulk modulus was typically 6% from the measured one (167 crystals), and the shear modulus 4%, mostly too high (57). The strained cells have tetrahedra with Blöchl's correction."}, "notes": ["The constants are the independent ones, in Voigt's notation, with x along a and y in the plane of a and b.", "The first three moduli are a polycrystal's, as Hill's means of Reuss's and Voigt's bounds, and they give the sound speeds and the Debye temperature. The hydrostatic bulk modulus is a single crystal's, in the limit of zero pressure. The minimum conductivity is Cahill's estimate of what vibrations alone would carry in the same solid fully disordered, at high temperature, and isn't the crystal's.", "An elastically stable crystal can still have unstable vibrations."], "caution": "The crystal's structure or ground state is in some doubt; see the notes after the results.", "values": {"bulk_modulus_GPa": 121, "shear_modulus_GPa": 72.2, "young_modulus_GPa": 181, "poisson_ratio": 0.25, "elastically_stable": true, "elastic_constants_GPa": {"C11": 213, "C12": 74.1, "C13": 71.2, "C33": 234, "C44": 75.3, "C66": 63.5}, "density_g_per_cm3": 5.22, "hydrostatic_bulk_modulus_GPa": 121, "bulk_modulus_bounds_GPa": [121, 121], "shear_modulus_bounds_GPa": [72.0, 72.4], "universal_anisotropy_index": 0.03, "bulk_over_shear_modulus": 1.68, "young_moduli_along_x_y_z_GPa": [177, 177, 199], "linear_compressibilities_along_x_y_z_per_TPa": [2.85, 2.85, 2.53], "longitudinal_sound_speed_km_per_s": 6.46, "transverse_sound_speed_km_per_s": 3.72, "mean_sound_speed_km_per_s": 4.13, "debye_temperature_K": 482, "minimum_lattice_thermal_conductivity_W_per_m_K": 1.2}, "structure": {"cell": {"a": 3.636, "c": 5.03}, "sites": [["Ca", "1a", 0, 0, 0], ["La", "1d", 0.5, 0.5, 0.5], ["O", "1c", 0.5, 0.5, 0], ["N", "1b", 0, 0, 0.5]], "relaxed_in": "r²SCAN", "starting_structure": "a calculated one from the Open Quantum Materials Database"}, "ground_state": {"method": "r²SCAN", "program": "dft", "energy_above_hull_meV_per_atom": 71, "magnetic_order": "none"}, "notes_on_the_results": {"notes": ["The remaining notes are on the crystal's structure and ground state.", "The crystal's relaxation moved far from the starting structure.", "The crystal's relaxation began in space group Pmma with 8 atoms in the primitive cell, and ended within 0.03 Å of the higher symmetry of space group P4/mmm.", "In r²SCAN, a gap as narrow as this crystal's is often half the real one, or less."]}, "run_times": {"this_property": ["r²SCAN relaxation in a fixed cell for the elastic constants, 4 runs (4 atoms, 6,000 k-points, 1 step): 14 to 29 s each on 16 vCPUs (Intel Xeon), summing to 85 s."]}}